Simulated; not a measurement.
{"formula": "K3TmF6", "space_group": "P2_1/c", "property": "refractive index and optical absorption", "method": {"name": "r²SCAN by independent particles, moved to HSE06's gap, without excitons, local fields, phonons or spin–orbit coupling", "program": "our DFT code", "known_error": "We have no test with 4f electrons held in the core, and in our tests on 54 other crystals with direct gaps over 1.2 eV, it missed the refractive index measured below the gap by 3% on average."}, "notes": ["The 4f electrons of Tm are held in the core, so every transition from or to them is missing, and the real crystal can absorb light below these onsets.", "The onsets rest on HSE06's gap, which is too narrow in such halides, and leave out excitons, which lower a real edge and so take back part of that error. In our tests on five, that gap lay from 1.5 eV under the measured edge of absorption to 0.3 above it.", "The remaining notes are on the crystal's structure and ground state.", "Tm is calculated as trivalent, with its 4f electrons held in the core, so their moment and levels are left out. Its PAW file is pslibrary's, regenerated with an added f projector that was set by agreement with VASP.", "Tm's empty 4f level may really lie below the conduction band, and narrow the gap.", "The gap in r²SCAN is usually too narrow, unless a real 4f level lies inside it."], "values": {"refractive_index_at_long_wavelengths": 1.4, "electronic_permittivity": 1.95, "refractive_index_at_589_nm": 1.4, "birefringence_at_long_wavelengths": 0.004, "birefringence_at_589_nm": 0.004, "abbe_number": 100, "onset_of_direct_absorption_at_1_per_μm_eV": 8.9, "onset_above_band_gap_eV": 0.14, "onset_of_direct_absorption_at_10_per_μm_eV": 9.58, "direct_absorption_at_589_nm_per_μm": 0, "efficiency_of_an_ideal_solar_cell_0.5_μm_thick_by_direct_absorption_percent": 0.0}, "structure": {"cell": {"a": 6.247, "b": 6.523, "c": 10.766, "beta": 124.36}, "sites": [["K", "2a", 0, 0, 0], ["K", "4e", 0.2246, 0.0552, 0.7441], ["Tm", "2d", 0.5, 0, 0.5], ["F", "4e", 0.1756, 0.1777, 0.4506], ["F", "4e", 0.2561, 0.7351, 0.4258], ["F", "4e", 0.3945, 0.0594, 0.2776]], "relaxed_in": "r²SCAN", "starting_structure": "a calculated one from the Materials Project"}, "ground_state": {"method": "r²SCAN", "program": "our DFT code", "energy_above_hull_meV_per_atom": 15, "magnetic_order_without_4f_moments": "none"}, "notes_on_the_results": {"notes": ["Every transition is moved up by 1.34 eV, which makes the least direct gap 8.86 eV, as in HSE06. The band gap in HSE06 is 8.76 eV, and without phonons nothing is absorbed between the two.", "The transition across r²SCAN's least direct gap, at Γ, is allowed: its Kane energy 2|p|²/m is 4.33 eV, as a mean over polarisations. That is summed over the 6 transitions within about 0.03 eV of the lowest.", "The polarisations' onsets lie close together: their spread, from where one reaches 1 per μm to where all do, is 0.04 eV.", "Up to 16 eV, the mean ε₂, smoothed by 0.1 eV, has peaks of 3.5 at 11.7 eV and 1.5 at 13.5 eV."]}, "run_times": {"this_property": ["Our DFT code, HSE06 single point with band energies (20 atoms, 18 k-points, bands at 7 k-points): 2.6 min on 16 vCPUs (Intel Xeon).", "Our DFT code, r²SCAN single point with independent-particle optics (20 atoms, 54 k-points, 178 bands, k·p interpolation between the k-points): 2.0 min on 4 vCPUs (Intel Xeon).", "Our DFT code, r²SCAN single point with independent-particle optics (20 atoms, 54 k-points, 1 k-point for the optics, 67 empty bands): 49 s on 4 vCPUs (Intel Xeon).", "Together these used 53 vCPU-minutes."]}}